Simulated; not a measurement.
{"formula": "ScInSe3", "space_group": "Cmc2_1", "property": "relaxed structure and formation energy", "method": {"name": "r²SCAN+rVV10", "program": "dft", "known_error": "On layered crystals in our tests, it missed measured formation enthalpies by 0.08 eV per atom and volumes by 1.9% on average. Its competing phases and elements may have used any of our builds. Put on one zero, their energies agreed within 0.13 meV per atom in nine of ten, but about one magnetic run in fifty ended in another state."}, "notes": ["A learned potential took the relaxation's first steps, and DFT finished it. No distortion of lower symmetry was looked for, except any that an order of spins or orbitals brings, so the crystal may be unstable against one.", "The hull is built from a list of measured and predicted phases of these elements, in the same method. Most of those were relaxed by a learned potential and then loosely by DFT, which in a few left the potential's cell as it was.", "In our tests the cohesive energies of 22 transition metals missed by 0.4 eV per atom on average, and a compound carries its elements' errors in proportion.", "A label such as Se1 counts that element's sites, in the structure's order.", "The formation energy is relative to hcp Sc (ferromagnetic in r²SCAN+rVV10, unlike the real metal; the moments lower that metal by about 40 meV per Sc atom), fcc In and trigonal Se.", "Our list of phases has no other structure of this formula, so none was compared."], "caution": "Some of these results are doubtful; see the notes after them.", "structure": {"cell": {"a": 3.884, "b": 19.191, "c": 6.852}, "sites": [["Sc", "4a", 0, 0.1662, 0], ["In", "4a", 0, 0.3608, 0.0144], ["Se", "4a", 0, 0.0838, 0.3145], ["Se", "4a", 0, 0.2454, 0.6566], ["Se", "4a", 0, 0.4135, 0.3617]], "relaxed_in": "r²SCAN+rVV10", "before_relaxation": {"source": "a calculated one from the Alexandria database", "space_group": "Cmc2_1", "cell": {"a": 3.916, "b": 20.299, "c": 6.945}, "sites": [["Sc", "4a", 0, 0.1713, 0], ["In", "4a", 0, 0.357, 0.0165], ["Se", "4a", 0, 0.0915, 0.3116], ["Se", "4a", 0, 0.2455, 0.6571], ["Se", "4a", 0, 0.4055, 0.3651]]}}, "values": {"formation_energy_eV_per_atom": -1.263, "energy_above_hull_meV_per_atom": 62, "cohesive_energy_eV_per_atom": 4.26, "band_gap_eV": 0.92, "gap_is_direct": false, "least_direct_gap_eV": 1.43, "density_g_per_cm3": 5.16, "volume_Å3_per_atom": 25.54, "magnetic_order": "none", "dimensions_of_bonding": 2, "is_polar": true, "nearest_neighbours_Å": {"In–Se": 2.59, "Sc–Se": 2.65}, "neighbours": {"Sc": "6 Se at 2.65 to 2.80 Å [ScSe₆ octahedron, angles 87 to 94°]", "In": "6 Se (3 at 2.59 to 2.60 and 3 at 2.98 to 3.30 Å)", "Se1": "2 In at 2.60 Å and 1 Sc at 2.67 Å", "Se2": "3 Sc (2 at 2.79 and 1 at 2.80 Å) and 3 In (2 at 2.98 and 1 at 3.30 Å)", "Se3": "1 In at 2.59 Å and 2 Sc at 2.65 Å"}, "shortest_distances_of_other_pairs_Å": {"Sc–In": 3.74, "Sc–Sc": 3.88, "In–In": 3.88}, "lowest_mixture_of_other_formulas": [{"formula": "Sc2Se3", "space_group": "Fddd", "share_of_atoms": 0.5, "formation_energy_eV_per_atom": -1.976, "structure_is_from": "the Materials Project"}, {"formula": "In2Se3", "space_group": "I4_1/amd", "share_of_atoms": 0.5, "formation_energy_eV_per_atom": -0.674, "structure_is_by_analogy": true}], "energy_above_that_mixture_meV_per_atom": 62}, "notes_on_the_results": {"notes": ["In a separate calculation of its elastic constants at 0 K, a strain lowered the structure's energy, so it came out mechanically unstable. These values are for it undistorted.", "Through its 6 Se, Sc shares a face with 1 In, edges with 2 Sc and 4 In, and corners with 4 Sc (Sc–Se–Sc 131°) and 2 In. Through its 6 Se, In shares a face with 1 Sc, edges with 4 Sc and 2 In, and corners with 2 Sc and 4 In (In–Se–In 135°).", "The strongest bonds, judged by their lengths, form layers, and the shortest contact between those is Se–Se at 3.82 Å.", "No moments survive from a start with parallel spins.", "The band gap is indirect, from Γ to the zone-boundary point k = (0.5, 0.5, 0.5). The least direct gap lies at Γ. Here k is in the reciprocal axes of the conventional cell.", "At its size, the gap in r²SCAN+rVV10 is typically 20 to 40% too narrow, by our tests, and can be under half the real one."]}, "run_times": {"relaxation_and_ground_state": ["The learned potential PET-MAD, first guess at the structure, which DFT may not use (10 atoms): 15 s on 4 vCPUs (Intel Xeon).", "r²SCAN+rVV10 single point, 2 runs (10 atoms): 22 s (36 k-points, spin-polarised) and 27 s (160 k-points) on 4 vCPUs (Intel Xeon).", "r²SCAN+rVV10 relaxation, 2 runs (10 atoms): 20 s (144 k-points, 2 steps) and 38 s (120 k-points, 8 steps) on 4 vCPUs.", "r²SCAN+rVV10 single point with band energies (10 atoms, 135 k-points, bands at 118 k-points): 3 s on one H100 GPU.", "r²SCAN+rVV10 single point with band energies, 2 runs (10 atoms, 135 k-points): 20 s (bands at 10 k-points) and 25 s (bands at 24 k-points) on 4 vCPUs (Intel Xeon 6975P-C).", "Together these used 11 vCPU-minutes and 3 s of an H100."]}}